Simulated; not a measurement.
{"material": "amorphous Nb₀.₉Mg₀.₁O₂.₀₁N₀.₂₂ on GaN", "family": "amorphous insulators on GaN and silicon carbide", "design": {"channel": "GaN", "host": "Nb", "guest": "Mg", "share": 0.1, "nitrogen": 0.1}, "what": "one periodic stack of amorphous Nb₀.₉Mg₀.₁O₂.₀₁N₀.₂₂ and GaN(0001), with two interfaces", "formula": "Ga120Mg3Nb30H18N128O75", "method": "Quenched from the melt with the learned potential PET-MAD, and partly relaxed in r²SCAN with the channel's inner planes held. The barriers use this stack's line-up, HSE06 edges for the channel, and dielectric-dependent PBE0 edges for the vibrating glass. The channel is two mirrored halves, whose backs are capped with hydrogen and face each other across a gap.", "check_against_measurements": {"summary": "Barriers for holes were compared with 18 photoemission values from three groups, mostly of simple oxides on GaN. A change of insulator within one group's values was 0.63 eV off, against 1.03 eV for predicting no change, but among the metal oxides alone it was hardly better than predicting no change. Barriers for electrons failed the same check (1.6 eV off, no better than no change), and oxynitrides, the interface's own dipole and the other properties are unchecked.", "properties": {"barrier for holes": {"bar": "missed, with an error in a change of 0.63 eV, where 0.5 was allowed and predicting no change gives 1.03", "least_change_taken_as_resolved": "0.65 eV"}}, "failed": {"barrier for electrons": "an error in a change of 1.63 eV, against a bar of 0.50 and 1.60 for predicting no change"}}, "known_limit": "Against 12 measured cases on GaN and SiC, ten of this method's conduction edges were within about 0.8 eV, as often high as low. MgO's was about 3 eV too low, and that of an oxide of Al and Ti 1.5 eV too high. So a change in the barrier for electrons between insulators was no better than predicting none.", "caveats": ["By our own rule, a cell is partly crystallised if its cations' strongest Bragg peak is over half a perfect crystal's. Glassy ones have 0.15 to 0.4 of it, and some lie between.", "The hybrid's gaps of these glasses can miss those of real films by about 2 eV either way. Silica's is 9.9 eV against a measured 8.9 (Afanas'ev and Stesmans, 2000), and MgO's barriers on GaN are 2.3 eV for holes and 0.1 for electrons, against a measured 1.2 and 2.8 (Supardan and colleagues, 2019)."], "quench_ps": 14.1, "partly_crystallised": false, "strongest_bragg_peak_of_the_cations": 0.319, "barriers_ev": {"electrons": 0.603, "holes": 0.623}, "r2scan_gap_at_one_k_point_ev": 2.366, "largest_force_left_ev_angstrom": 0.303, "structure_from_learned_potential": {"lattice_angstrom": [[9.567, 5.524, 0.0], [-9.567, 5.524, 0.0], [0.0, 0.0, 49.028]], "sites_fractional": [["Ga", 0.0021, 0.4998, 0.5724], ["Ga", 0.17, 0.8368, 0.5726], ["Ga", 0.0053, 0.0038, 0.5728], ["Ga", 0.1715, 0.3357, 0.5727], ["Ga", 0.3344, 0.6706, 0.5693], ["Ga", 0.3395, 0.1725, 0.57], ["Ga", 0.4985, 0.5004, 0.5743], ["Ga", 0.6659, 0.8318, 0.572], ["Ga", 0.5067, 0.0042, 0.5719], ["Ga", 0.6666, 0.3327, 0.5721], ["Ga", 0.8318, 0.668, 0.5728], ["Ga", 0.837, 0.1699, 0.5723], ["N", 0.165, 0.6691, 0.5592], ["N", 0.3383, 0.0021, 0.5592], ["N", 0.1699, 0.17, 0.5587], ["N", 0.3349, 0.5026, 0.5593], ["N", 0.5037, 0.8374, 0.5581], ["N", 0.5048, 0.3396, 0.5587], ["N", 0.6649, 0.6653, 0.5592], ["N", 0.8357, 0.0004, 0.5606], ["N", 0.6711, 0.1695, 0.5587], ["N", 0.8349, 0.5016, 0.5606], ["N", 0.0007, 0.834, 0.56], ["N", 0.0043, 0.3343, 0.5591], ["Ga", 0.1658, 0.667, 0.5192], ["Ga", 0.3342, 0.9998, 0.5192], ["Ga", 0.1667, 0.1673, 0.5191], ["Ga", 0.3339, 0.4996, 0.5194], ["Ga", 0.5012, 0.8345, 0.5188], ["Ga", 0.5011, 0.335, 0.5192], ["Ga", 0.6659, 0.6659, 0.5196], ["Ga", 0.8337, 1.0, 0.5199], ["Ga", 0.6673, 0.167, 0.5192], ["Ga", 0.8335, 0.5003, 0.5199], ["Ga", 0.9998, 0.8332, 0.5198], ["Ga", 0.0008, 0.3334, 0.5194], ["N", 0.0, 0.5, 0.5062], ["N", 0.1667, 0.8333, 0.5062], ["N", 0.0, 0.0, 0.5062], ["N", 0.1667, 0.3333, 0.5062], ["N", 0.3333, 0.6667, 0.5062], ["N", 0.3333, 0.1667, 0.5062], ["N", 0.5, 0.5, 0.5062], ["N", 0.6667, 0.8333, 0.5062], ["N", 0.5, 0.0, 0.5062], ["N", 0.6667, 0.3333, 0.5062], ["N", 0.8333, 0.6667, 0.5062], ["N", 0.8333, 0.1667, 0.5062], ["Ga", 0.0, 0.5, 0.4663], ["Ga", 0.1667, 0.8333, 0.4663], ["Ga", 0.0, 0.0, 0.4663], ["Ga", 0.1667, 0.3333, 0.4663], ["Ga", 0.3333, 0.6667, 0.4663], ["Ga", 0.3333, 0.1667, 0.4663], ["Ga", 0.5, 0.5, 0.4663], ["Ga", 0.6667, 0.8333, 0.4663], ["Ga", 0.5, 0.0, 0.4663], ["Ga", 0.6667, 0.3333, 0.4663], ["Ga", 0.8333, 0.6667, 0.4663], ["Ga", 0.8333, 0.1667, 0.4663], ["N", 0.1667, 0.6667, 0.4533], ["N", 0.3333, 1.0, 0.4533], ["N", 0.1667, 0.1667, 0.4533], ["N", 0.3333, 0.5, 0.4533], ["N", 0.5, 0.8333, 0.4533], ["N", 0.5, 0.3333, 0.4533], ["N", 0.6667, 0.6667, 0.4533], ["N", 0.8333, 1.0, 0.4533], ["N", 0.6667, 0.1667, 0.4533], ["N", 0.8333, 0.5, 0.4533], ["N", 0.0, 0.8333, 0.4533], ["N", 1.0, 0.3333, 0.4533], ["Ga", 0.1667, 0.6667, 0.4134], ["Ga", 0.3333, 1.0, 0.4134], ["Ga", 0.1667, 0.1667, 0.4134], ["Ga", 0.3333, 0.5, 0.4134], ["Ga", 0.5, 0.8333, 0.4134], ["Ga", 0.5, 0.3333, 0.4134], ["Ga", 0.6667, 0.6667, 0.4134], ["Ga", 0.8333, 1.0, 0.4134], ["Ga", 0.6667, 0.1667, 0.4134], ["Ga", 0.8333, 0.5, 0.4134], ["Ga", 0.0, 0.8333, 0.4134], ["Ga", 1.0, 0.3333, 0.4134], ["N", 0.0, 0.5, 0.4003], ["N", 0.1667, 0.8333, 0.4003], ["N", 0.0, 0.0, 0.4003], ["N", 0.1667, 0.3333, 0.4003], ["N", 0.3333, 0.6667, 0.4003], ["N", 0.3333, 0.1667, 0.4003], ["N", 0.5, 0.5, 0.4003], ["N", 0.6667, 0.8333, 0.4003], ["N", 0.5, 0.0, 0.4003], ["N", 0.6667, 0.3333, 0.4003], ["N", 0.8333, 0.6667, 0.4003], ["N", 0.8333, 0.1667, 0.4003], ["Ga", 0.0, 0.5, 0.3604], ["Ga", 0.1667, 0.8333, 0.3604], ["Ga", 0.0, 0.0, 0.3604], ["Ga", 0.1667, 0.3333, 0.3604], ["Ga", 0.3333, 0.6667, 0.3604], ["Ga", 0.3333, 0.1667, 0.3604], ["Ga", 0.5, 0.5, 0.3604], ["Ga", 0.6667, 0.8333, 0.3604], ["Ga", 0.5, 0.0, 0.3604], ["Ga", 0.6667, 0.3333, 0.3604], ["Ga", 0.8333, 0.6667, 0.3604], ["Ga", 0.8333, 0.1667, 0.3604], ["N", 0.1667, 0.6667, 0.3473], ["N", 0.3333, 1.0, 0.3473], ["N", 0.1667, 0.1667, 0.3473], ["N", 0.3333, 0.5, 0.3473], ["N", 0.5, 0.8333, 0.3473], ["N", 0.5, 0.3333, 0.3473], ["N", 0.6667, 0.6667, 0.3473], ["N", 0.8333, 1.0, 0.3473], ["N", 0.6667, 0.1667, 0.3473], ["N", 0.8333, 0.5, 0.3473], ["N", 0.0, 0.8333, 0.3473], ["N", 1.0, 0.3333, 0.3473], ["H", 0.3333, 1.0, 0.3265], ["H", 0.1667, 0.1667, 0.3265], ["H", 0.3333, 0.5, 0.3265], ["H", 0.5, 0.8333, 0.3265], ["H", 0.6667, 0.6667, 0.3265], ["H", 0.6667, 0.1667, 0.3265], ["H", 0.8333, 0.5, 0.3265], ["H", 0.0, 0.8333, 0.3265], ["H", 1.0, 0.3333, 0.3265], ["Ga", 0.003, 0.503, 0.0001], ["Ga", 0.1682, 0.8399, 0.9985], ["Ga", 0.999, 0.0035, 0.0015], ["Ga", 0.1693, 0.3354, 0.0008], ["Ga", 0.3345, 0.6707, 0.999], ["Ga", 0.3325, 0.1696, 0.0006], ["Ga", 0.5039, 0.5017, 0.9982], ["Ga", 0.6617, 0.8373, 0.9991], ["Ga", 0.4962, 0.0042, 0.9985], ["Ga", 0.6685, 0.3345, 0.0018], ["Ga", 0.8316, 0.6708, 0.0008], ["Ga", 0.8335, 0.168, 0.0006], ["N", 0.1676, 0.6716, 0.012], ["N", 0.3322, 0.004, 0.0133], ["N", 0.1667, 0.1685, 0.0139], ["N", 0.3377, 0.504, 0.0121], ["N", 0.4959, 0.8373, 0.0127], ["N", 0.5018, 0.3358, 0.0129], ["N", 0.6637, 0.6694, 0.0128], ["N", 0.8305, 0.0011, 0.0137], ["N", 0.6658, 0.166, 0.013], ["N", 0.8364, 0.5052, 0.013], ["N", 0.0001, 0.8359, 0.0126], ["N", 0.002, 0.3363, 0.0135], ["Ga", 0.1673, 0.6679, 0.0523], ["Ga", 0.3335, 0.0003, 0.0527], ["Ga", 0.1669, 0.1668, 0.0534], ["Ga", 0.3346, 0.5011, 0.0524], ["Ga", 0.4995, 0.834, 0.0524], ["Ga", 0.5, 0.3339, 0.0529], ["Ga", 0.6656, 0.6669, 0.0526], ["Ga", 0.8325, 0.9998, 0.0531], ["Ga", 0.6661, 0.1655, 0.0529], ["Ga", 0.8343, 0.5011, 0.053], ["Ga", 0.0006, 0.8337, 0.0527], ["Ga", 0.0002, 0.3336, 0.0531], ["N", 0.0, 0.5, 0.066], ["N", 0.1667, 0.8333, 0.066], ["N", 0.0, 0.0, 0.066], ["N", 0.1667, 0.3333, 0.066], ["N", 0.3333, 0.6667, 0.066], ["N", 0.3333, 0.1667, 0.066], ["N", 0.5, 0.5, 0.066], ["N", 0.6667, 0.8333, 0.066], ["N", 0.5, 0.0, 0.066], ["N", 0.6667, 0.3333, 0.066], ["N", 0.8333, 0.6667, 0.066], ["N", 0.8333, 0.1667, 0.066], ["Ga", 0.0, 0.5, 0.1059], ["Ga", 0.1667, 0.8333, 0.1059], ["Ga", 0.0, 0.0, 0.1059], ["Ga", 0.1667, 0.3333, 0.1059], ["Ga", 0.3333, 0.6667, 0.1059], ["Ga", 0.3333, 0.1667, 0.1059], ["Ga", 0.5, 0.5, 0.1059], ["Ga", 0.6667, 0.8333, 0.1059], ["Ga", 0.5, 0.0, 0.1059], ["Ga", 0.6667, 0.3333, 0.1059], ["Ga", 0.8333, 0.6667, 0.1059], ["Ga", 0.8333, 0.1667, 0.1059], ["N", 0.1667, 0.6667, 0.119], ["N", 0.3333, 1.0, 0.119], ["N", 0.1667, 0.1667, 0.119], ["N", 0.3333, 0.5, 0.119], ["N", 0.5, 0.8333, 0.119], ["N", 0.5, 0.3333, 0.119], ["N", 0.6667, 0.6667, 0.119], ["N", 0.8333, 1.0, 0.119], ["N", 0.6667, 0.1667, 0.119], ["N", 0.8333, 0.5, 0.119], ["N", 0.0, 0.8333, 0.119], ["N", 1.0, 0.3333, 0.119], ["Ga", 0.1667, 0.6667, 0.1589], ["Ga", 0.3333, 1.0, 0.1589], ["Ga", 0.1667, 0.1667, 0.1589], ["Ga", 0.3333, 0.5, 0.1589], ["Ga", 0.5, 0.8333, 0.1589], ["Ga", 0.5, 0.3333, 0.1589], ["Ga", 0.6667, 0.6667, 0.1589], ["Ga", 0.8333, 1.0, 0.1589], ["Ga", 0.6667, 0.1667, 0.1589], ["Ga", 0.8333, 0.5, 0.1589], ["Ga", 0.0, 0.8333, 0.1589], ["Ga", 1.0, 0.3333, 0.1589], ["N", 0.0, 0.5, 0.172], ["N", 0.1667, 0.8333, 0.172], ["N", 0.0, 0.0, 0.172], ["N", 0.1667, 0.3333, 0.172], ["N", 0.3333, 0.6667, 0.172], ["N", 0.3333, 0.1667, 0.172], ["N", 0.5, 0.5, 0.172], ["N", 0.6667, 0.8333, 0.172], ["N", 0.5, 0.0, 0.172], ["N", 0.6667, 0.3333, 0.172], ["N", 0.8333, 0.6667, 0.172], ["N", 0.8333, 0.1667, 0.172], ["Ga", 0.0, 0.5, 0.2119], ["Ga", 0.1667, 0.8333, 0.2119], ["Ga", 0.0, 0.0, 0.2119], ["Ga", 0.1667, 0.3333, 0.2119], ["Ga", 0.3333, 0.6667, 0.2119], ["Ga", 0.3333, 0.1667, 0.2119], ["Ga", 0.5, 0.5, 0.2119], ["Ga", 0.6667, 0.8333, 0.2119], ["Ga", 0.5, 0.0, 0.2119], ["Ga", 0.6667, 0.3333, 0.2119], ["Ga", 0.8333, 0.6667, 0.2119], ["Ga", 0.8333, 0.1667, 0.2119], ["N", 0.1667, 0.6667, 0.2249], ["N", 0.3333, 1.0, 0.2249], ["N", 0.1667, 0.1667, 0.2249], ["N", 0.3333, 0.5, 0.2249], ["N", 0.5, 0.8333, 0.2249], ["N", 0.5, 0.3333, 0.2249], ["N", 0.6667, 0.6667, 0.2249], ["N", 0.8333, 1.0, 0.2249], ["N", 0.6667, 0.1667, 0.2249], ["N", 0.8333, 0.5, 0.2249], ["N", 0.0, 0.8333, 0.2249], ["N", 1.0, 0.3333, 0.2249], ["H", 0.3333, 1.0, 0.2458], ["H", 0.1667, 0.1667, 0.2458], ["H", 0.3333, 0.5, 0.2458], ["H", 0.5, 0.8333, 0.2458], ["H", 0.6667, 0.6667, 0.2458], ["H", 0.6667, 0.1667, 0.2458], ["H", 0.8333, 0.5, 0.2458], ["H", 0.0, 0.8333, 0.2458], ["H", 1.0, 0.3333, 0.2458], ["O", 0.1627, 0.1927, 0.9173], ["O", 0.5315, 0.4288, 0.9114], ["O", 0.1945, 0.1609, 0.7065], ["Nb", 0.5184, 0.4816, 0.7005], ["Mg", 0.5013, 0.8525, 0.9406], ["Nb", 0.3175, 0.9884, 0.9356], ["N", 0.697, 0.8985, 0.7406], ["O", 0.3238, 0.9748, 0.707], ["Nb", 0.1571, 0.5138, 0.7379], ["O", 0.0171, 0.4821, 0.6096], ["O", 0.7691, 0.0381, 0.8672], ["O", 0.8894, 0.4281, 0.8116], ["Nb", 0.3346, 0.8186, 0.6942], ["Nb", 0.3343, 0.5372, 0.7889], ["N", 0.5926, 0.4963, 0.6588], ["O", 0.1418, 0.9878, 0.6648], ["O", 0.804, 0.6719, 0.6103], ["Nb", 0.9973, 0.3664, 0.7922], ["O", 0.398, 0.1801, 0.914], ["O", 0.3333, 0.1832, 0.9627], ["O", 0.8166, 0.4948, 0.921], ["O", 0.0519, 0.2849, 0.8187], ["O", 0.0663, 0.3575, 0.7143], ["N", 0.8031, 0.6485, 0.8194], ["Nb", 0.846, 0.5279, 0.8394], ["O", 0.3641, 0.479, 0.688], ["O", 0.7301, 0.7112, 0.9141], ["Nb", 0.6948, 0.5587, 0.9342], ["Nb", 0.6955, 0.8772, 0.6913], ["Nb", 0.7099, 0.1691, 0.638], ["O", 0.6344, 0.8026, 0.6097], ["O", 0.355, 0.18, 0.6075], ["O", 0.3911, 0.1065, 0.6516], ["O", 0.1064, 0.1307, 0.8603], ["N", 0.1764, 0.3245, 0.962], ["O", 0.8592, 0.1965, 0.9627], ["Nb", 0.1991, 0.5199, 0.9368], ["Nb", 0.3129, 0.1167, 0.6873], ["Nb", 0.0454, 0.3696, 0.6338], ["N", 0.5452, 0.6713, 0.7897], ["O", 0.0523, 0.0259, 0.6096], ["O", 0.9782, 0.0194, 0.9642], ["Nb", 0.7228, 0.8576, 0.8819], ["O", 0.163, 0.3872, 0.768], ["Mg", 0.078, 0.5145, 0.8744], ["N", 0.3821, 0.3024, 0.8588], ["O", 0.8979, 0.0058, 0.9136], ["O", 0.3465, 0.6192, 0.7503], ["O", 0.5664, 0.1614, 0.8666], ["O", 0.0692, 0.2356, 0.6632], ["N", 0.4902, 0.4867, 0.6134], ["O", 0.1815, 0.8732, 0.9615], ["O", 0.6859, 0.443, 0.8634], ["O", 0.3414, 0.8212, 0.6565], ["O", 0.5061, 0.8485, 0.7021], ["O", 0.3692, 0.8898, 0.9161], ["O", 0.3275, 0.2842, 0.6523], ["Nb", 0.0401, 0.1883, 0.6992], ["O", 0.5178, 0.4939, 0.7389], ["O", 0.1914, 0.6558, 0.7089], ["O", 0.8501, 0.1924, 0.6099], ["O", 0.6369, 0.2638, 0.6583], ["O", 0.8803, 0.3476, 0.8656], ["O", 0.0039, 0.3351, 0.9219], ["O", 0.7643, 0.8101, 0.6608], ["Nb", 0.8445, 0.3573, 0.9407], ["O", 0.0073, 0.6282, 0.8571], ["Nb", 0.3523, 0.3152, 0.9346], ["Nb", 0.3575, 0.4641, 0.6438], ["O", 0.5181, 0.4758, 0.9599], ["O", 0.349, 0.7114, 0.6062], ["O", 0.2021, 0.442, 0.8636], ["O", 0.0268, 0.5118, 0.7603], ["Nb", 0.0496, 0.0109, 0.8911], ["Nb", 0.6728, 0.6686, 0.6345], ["O", 0.6521, 0.8487, 0.9625], ["O", 0.0146, 0.4912, 0.9616], ["O", 0.7259, 0.2063, 0.9151], ["O", 0.6479, 0.9928, 0.6559], ["Nb", 0.0191, 0.1869, 0.9432], ["O", 0.9959, 0.0903, 0.7426], ["O", 0.4917, 0.6791, 0.6505], ["O", 0.8389, 0.9391, 0.7987], ["O", 0.3292, 0.3956, 0.8114], ["O", 0.4733, 0.0041, 0.9613], ["O", 0.5473, 0.0057, 0.6098], ["O", 0.7823, 0.7245, 0.7656], ["O", 0.3286, 0.6695, 0.9605], ["Nb", 0.4803, 0.8273, 0.6301], ["O", 0.589, 0.8393, 0.9048], ["O", 0.709, 0.3451, 0.9647], ["O", 0.1662, 0.601, 0.9088], ["O", 0.4736, 0.287, 0.6985], ["O", 0.1536, 0.9474, 0.908], ["Nb", 0.5113, 0.3013, 0.8794], ["O", 0.323, 0.4699, 0.9213], ["Nb", 0.517, 0.3087, 0.6374], ["Nb", 0.6255, 0.6973, 0.7511], ["Nb", 0.2148, 0.3142, 0.844], ["O", 0.6454, 0.2997, 0.6095], ["O", 0.6534, 0.6906, 0.7068], ["Nb", 0.8454, 0.0248, 0.7637], ["O", 0.8598, 0.2035, 0.7746], ["O", 0.2061, 0.5077, 0.6507], ["O", 0.8074, 0.6799, 0.9632], ["O", 0.183, 0.3473, 0.6112], ["O", 0.9042, 0.8584, 0.8738], ["O", 0.2184, 0.5764, 0.8065], ["O", 0.8771, 0.2966, 0.6556], ["Mg", 0.8145, 0.8612, 0.9452], ["Nb", 0.7185, 0.7516, 0.8119], ["N", 0.8518, 0.0399, 0.6962], ["Nb", 0.197, 0.0226, 0.6281], ["Nb", 0.7373, 0.1841, 0.8778], ["O", 0.6494, 0.766, 0.8483], ["O", 0.1881, 0.8718, 0.6102]]}, "structure_after_r2scan": {"lattice_angstrom": [[9.567, 5.524, 0.0], [-9.567, 5.524, 0.0], [0.0, 0.0, 49.028]], "sites_fractional": [["Ga", 0.9993, 0.4996, 0.572], ["Ga", 0.1659, 0.8342, 0.5721], ["Ga", 0.0015, 0.0024, 0.5721], ["Ga", 0.1697, 0.3361, 0.5727], ["Ga", 0.3323, 0.6703, 0.5698], ["Ga", 0.3357, 0.1697, 0.57], ["Ga", 0.4954, 0.4978, 0.5744], ["Ga", 0.6624, 0.8294, 0.5728], ["Ga", 0.5028, 0.0016, 0.5713], ["Ga", 0.6624, 0.33, 0.5725], ["Ga", 0.8277, 0.6661, 0.5742], ["Ga", 0.8344, 0.1689, 0.5719], ["N", 0.1631, 0.6678, 0.5589], ["N", 0.3345, 0.9999, 0.5589], ["N", 0.1674, 0.1697, 0.5587], ["N", 0.3332, 0.5027, 0.5593], ["N", 0.5021, 0.8356, 0.558], ["N", 0.5013, 0.3367, 0.5587], ["N", 0.6625, 0.664, 0.5597], ["N", 0.8315, 0.9985, 0.5605], ["N", 0.6685, 0.1685, 0.5585], ["N", 0.8307, 0.5, 0.5608], ["N", 0.9961, 0.8312, 0.56], ["N", 0.0023, 0.3339, 0.559], ["Ga", 0.1658, 0.6669, 0.5191], ["Ga", 0.3337, 0.9997, 0.5192], ["Ga", 0.1666, 0.1675, 0.5191], ["Ga", 0.3338, 0.4998, 0.5195], ["Ga", 0.5011, 0.834, 0.5188], ["Ga", 0.5008, 0.3348, 0.5193], ["Ga", 0.6658, 0.6659, 0.52], ["Ga", 0.8327, 0.9994, 0.5199], ["Ga", 0.667, 0.1672, 0.5191], ["Ga", 0.8327, 0.5003, 0.5201], ["Ga", 0.9988, 0.8325, 0.5199], ["Ga", 0.0008, 0.3334, 0.5194], ["N", 0.0, 0.5, 0.5062], ["N", 0.1667, 0.8333, 0.5062], ["N", 0.0, 0.0, 0.5062], ["N", 0.1667, 0.3333, 0.5062], ["N", 0.3333, 0.6667, 0.5062], ["N", 0.3333, 0.1667, 0.5062], ["N", 0.5, 0.5, 0.5062], ["N", 0.6667, 0.8333, 0.5062], ["N", 0.5, 0.0, 0.5062], ["N", 0.6667, 0.3333, 0.5062], ["N", 0.8333, 0.6667, 0.5062], ["N", 0.8333, 0.1667, 0.5062], ["Ga", 0.0, 0.5, 0.4663], ["Ga", 0.1667, 0.8333, 0.4663], ["Ga", 0.0, 0.0, 0.4663], ["Ga", 0.1667, 0.3333, 0.4663], ["Ga", 0.3333, 0.6667, 0.4663], ["Ga", 0.3333, 0.1667, 0.4663], ["Ga", 0.5, 0.5, 0.4663], ["Ga", 0.6667, 0.8333, 0.4663], ["Ga", 0.5, 0.0, 0.4663], ["Ga", 0.6667, 0.3333, 0.4663], ["Ga", 0.8333, 0.6667, 0.4663], ["Ga", 0.8333, 0.1667, 0.4663], ["N", 0.1667, 0.6667, 0.4533], ["N", 0.3333, 1.0, 0.4533], ["N", 0.1667, 0.1667, 0.4533], ["N", 0.3333, 0.5, 0.4533], ["N", 0.5, 0.8333, 0.4533], ["N", 0.5, 0.3333, 0.4533], ["N", 0.6667, 0.6667, 0.4533], ["N", 0.8333, 1.0, 0.4533], ["N", 0.6667, 0.1667, 0.4533], ["N", 0.8333, 0.5, 0.4533], ["N", 0.0, 0.8333, 0.4533], ["N", 1.0, 0.3333, 0.4533], ["Ga", 0.1667, 0.6667, 0.4134], ["Ga", 0.3333, 1.0, 0.4134], ["Ga", 0.1667, 0.1667, 0.4134], ["Ga", 0.3333, 0.5, 0.4134], ["Ga", 0.5, 0.8333, 0.4134], ["Ga", 0.5, 0.3333, 0.4134], ["Ga", 0.6667, 0.6667, 0.4134], ["Ga", 0.8333, 1.0, 0.4134], ["Ga", 0.6667, 0.1667, 0.4134], ["Ga", 0.8333, 0.5, 0.4134], ["Ga", 0.0, 0.8333, 0.4134], ["Ga", 1.0, 0.3333, 0.4134], ["N", 0.0, 0.5, 0.4003], ["N", 0.1667, 0.8333, 0.4003], ["N", 0.0, 0.0, 0.4003], ["N", 0.1667, 0.3333, 0.4003], ["N", 0.3333, 0.6667, 0.4003], ["N", 0.3333, 0.1667, 0.4003], ["N", 0.5, 0.5, 0.4003], ["N", 0.6667, 0.8333, 0.4003], ["N", 0.5, 0.0, 0.4003], ["N", 0.6667, 0.3333, 0.4003], ["N", 0.8333, 0.6667, 0.4003], ["N", 0.8333, 0.1667, 0.4003], ["Ga", 0.0, 0.5, 0.3604], ["Ga", 0.1667, 0.8333, 0.3604], ["Ga", 0.0, 0.0, 0.3604], ["Ga", 0.1667, 0.3333, 0.3604], ["Ga", 0.3333, 0.6667, 0.3604], ["Ga", 0.3333, 0.1667, 0.3604], ["Ga", 0.5, 0.5, 0.3604], ["Ga", 0.6667, 0.8333, 0.3604], ["Ga", 0.5, 0.0, 0.3604], ["Ga", 0.6667, 0.3333, 0.3604], ["Ga", 0.8333, 0.6667, 0.3604], ["Ga", 0.8333, 0.1667, 0.3604], ["N", 0.1667, 0.6667, 0.3473], ["N", 0.3333, 1.0, 0.3473], ["N", 0.1667, 0.1667, 0.3473], ["N", 0.3333, 0.5, 0.3473], ["N", 0.5, 0.8333, 0.3473], ["N", 0.5, 0.3333, 0.3473], ["N", 0.6667, 0.6667, 0.3473], ["N", 0.8333, 1.0, 0.3473], ["N", 0.6667, 0.1667, 0.3473], ["N", 0.8333, 0.5, 0.3473], ["N", 0.0, 0.8333, 0.3473], ["N", 1.0, 0.3333, 0.3473], ["H", 0.3333, 1.0, 0.3265], ["H", 0.1667, 0.1667, 0.3265], ["H", 0.3333, 0.5, 0.3265], ["H", 0.5, 0.8333, 0.3265], ["H", 0.6667, 0.6667, 0.3265], ["H", 0.6667, 0.1667, 0.3265], ["H", 0.8333, 0.5, 0.3265], ["H", 0.0, 0.8333, 0.3265], ["H", 1.0, 0.3333, 0.3265], ["Ga", 0.0038, 0.4994, 0.9998], ["Ga", 0.1684, 0.8363, 0.9992], ["Ga", 0.999, 0.0001, 0.0021], ["Ga", 0.169, 0.3306, 0.0003], ["Ga", 0.3343, 0.6663, 0.999], ["Ga", 0.3335, 0.1663, 0.0007], ["Ga", 0.5044, 0.4979, 0.9982], ["Ga", 0.6625, 0.8339, 0.9994], ["Ga", 0.4963, 0.0001, 0.9987], ["Ga", 0.6695, 0.3318, 0.0011], ["Ga", 0.8325, 0.6669, 0.0011], ["Ga", 0.8346, 0.165, 0.0009], ["N", 0.1679, 0.6678, 0.0121], ["N", 0.3331, 0.0012, 0.0135], ["N", 0.1677, 0.1653, 0.014], ["N", 0.3376, 0.4999, 0.0119], ["N", 0.4961, 0.8335, 0.0128], ["N", 0.5029, 0.3327, 0.013], ["N", 0.6644, 0.6658, 0.0129], ["N", 0.8306, 0.9983, 0.014], ["N", 0.6664, 0.1635, 0.0128], ["N", 0.8375, 0.5014, 0.0129], ["N", 0.0003, 0.8326, 0.013], ["N", 0.0029, 0.3334, 0.0135], ["Ga", 0.1672, 0.6671, 0.0524], ["Ga", 0.3336, 0.0001, 0.0528], ["Ga", 0.167, 0.1667, 0.0534], ["Ga", 0.3345, 0.5004, 0.0523], ["Ga", 0.4994, 0.8336, 0.0524], ["Ga", 0.5003, 0.3336, 0.0528], ["Ga", 0.6656, 0.6665, 0.0526], ["Ga", 0.8323, 0.9995, 0.0533], ["Ga", 0.6661, 0.1654, 0.0527], ["Ga", 0.8344, 0.5005, 0.0529], ["Ga", 0.0005, 0.8332, 0.0529], ["Ga", 0.0005, 0.3334, 0.053], ["N", 0.0, 0.5, 0.066], ["N", 0.1667, 0.8333, 0.066], ["N", 0.0, 0.0, 0.066], ["N", 0.1667, 0.3333, 0.066], ["N", 0.3333, 0.6667, 0.066], ["N", 0.3333, 0.1667, 0.066], ["N", 0.5, 0.5, 0.066], ["N", 0.6667, 0.8333, 0.066], ["N", 0.5, 0.0, 0.066], ["N", 0.6667, 0.3333, 0.066], ["N", 0.8333, 0.6667, 0.066], ["N", 0.8333, 0.1667, 0.066], ["Ga", 0.0, 0.5, 0.1059], ["Ga", 0.1667, 0.8333, 0.1059], ["Ga", 0.0, 0.0, 0.1059], ["Ga", 0.1667, 0.3333, 0.1059], ["Ga", 0.3333, 0.6667, 0.1059], ["Ga", 0.3333, 0.1667, 0.1059], ["Ga", 0.5, 0.5, 0.1059], ["Ga", 0.6667, 0.8333, 0.1059], ["Ga", 0.5, 0.0, 0.1059], ["Ga", 0.6667, 0.3333, 0.1059], ["Ga", 0.8333, 0.6667, 0.1059], ["Ga", 0.8333, 0.1667, 0.1059], ["N", 0.1667, 0.6667, 0.119], ["N", 0.3333, 1.0, 0.119], ["N", 0.1667, 0.1667, 0.119], ["N", 0.3333, 0.5, 0.119], ["N", 0.5, 0.8333, 0.119], ["N", 0.5, 0.3333, 0.119], ["N", 0.6667, 0.6667, 0.119], ["N", 0.8333, 1.0, 0.119], ["N", 0.6667, 0.1667, 0.119], ["N", 0.8333, 0.5, 0.119], ["N", 0.0, 0.8333, 0.119], ["N", 1.0, 0.3333, 0.119], ["Ga", 0.1667, 0.6667, 0.1589], ["Ga", 0.3333, 1.0, 0.1589], ["Ga", 0.1667, 0.1667, 0.1589], ["Ga", 0.3333, 0.5, 0.1589], ["Ga", 0.5, 0.8333, 0.1589], ["Ga", 0.5, 0.3333, 0.1589], ["Ga", 0.6667, 0.6667, 0.1589], ["Ga", 0.8333, 1.0, 0.1589], ["Ga", 0.6667, 0.1667, 0.1589], ["Ga", 0.8333, 0.5, 0.1589], ["Ga", 0.0, 0.8333, 0.1589], ["Ga", 1.0, 0.3333, 0.1589], ["N", 0.0, 0.5, 0.172], ["N", 0.1667, 0.8333, 0.172], ["N", 0.0, 0.0, 0.172], ["N", 0.1667, 0.3333, 0.172], ["N", 0.3333, 0.6667, 0.172], ["N", 0.3333, 0.1667, 0.172], ["N", 0.5, 0.5, 0.172], ["N", 0.6667, 0.8333, 0.172], ["N", 0.5, 0.0, 0.172], ["N", 0.6667, 0.3333, 0.172], ["N", 0.8333, 0.6667, 0.172], ["N", 0.8333, 0.1667, 0.172], ["Ga", 0.0, 0.5, 0.2119], ["Ga", 0.1667, 0.8333, 0.2119], ["Ga", 0.0, 0.0, 0.2119], ["Ga", 0.1667, 0.3333, 0.2119], ["Ga", 0.3333, 0.6667, 0.2119], ["Ga", 0.3333, 0.1667, 0.2119], ["Ga", 0.5, 0.5, 0.2119], ["Ga", 0.6667, 0.8333, 0.2119], ["Ga", 0.5, 0.0, 0.2119], ["Ga", 0.6667, 0.3333, 0.2119], ["Ga", 0.8333, 0.6667, 0.2119], ["Ga", 0.8333, 0.1667, 0.2119], ["N", 0.1667, 0.6667, 0.2249], ["N", 0.3333, 1.0, 0.2249], ["N", 0.1667, 0.1667, 0.2249], ["N", 0.3333, 0.5, 0.2249], ["N", 0.5, 0.8333, 0.2249], ["N", 0.5, 0.3333, 0.2249], ["N", 0.6667, 0.6667, 0.2249], ["N", 0.8333, 1.0, 0.2249], ["N", 0.6667, 0.1667, 0.2249], ["N", 0.8333, 0.5, 0.2249], ["N", 0.0, 0.8333, 0.2249], ["N", 1.0, 0.3333, 0.2249], ["H", 0.3333, 1.0, 0.2458], ["H", 0.1667, 0.1667, 0.2458], ["H", 0.3333, 0.5, 0.2458], ["H", 0.5, 0.8333, 0.2458], ["H", 0.6667, 0.6667, 0.2458], ["H", 0.6667, 0.1667, 0.2458], ["H", 0.8333, 0.5, 0.2458], ["H", 0.0, 0.8333, 0.2458], ["H", 1.0, 0.3333, 0.2458], ["O", 0.163, 0.1787, 0.9172], ["O", 0.5359, 0.4021, 0.9128], ["O", 0.1621, 0.1375, 0.7049], ["Nb", 0.4951, 0.4503, 0.7006], ["Mg", 0.501, 0.8386, 0.9408], ["Nb", 0.3167, 0.9726, 0.936], ["N", 0.6925, 0.8426, 0.7423], ["O", 0.2978, 0.9438, 0.7061], ["Nb", 0.1474, 0.4801, 0.7366], ["O", 0.0069, 0.4853, 0.6092], ["O", 0.7614, 0.0022, 0.8674], ["O", 0.8786, 0.3828, 0.8111], ["Nb", 0.3292, 0.7982, 0.6947], ["Nb", 0.3198, 0.4847, 0.7865], ["N", 0.5735, 0.4771, 0.6598], ["O", 0.1155, 0.9699, 0.6636], ["O", 0.7922, 0.6641, 0.6117], ["Nb", 0.992, 0.3256, 0.792], ["O", 0.3911, 0.1556, 0.9136], ["O", 0.3362, 0.175, 0.9629], ["O", 0.8229, 0.4828, 0.9206], ["O", 0.0426, 0.2445, 0.8184], ["O", 0.0456, 0.3304, 0.7112], ["N", 0.7874, 0.601, 0.8221], ["Nb", 0.8432, 0.4838, 0.8397], ["O", 0.3482, 0.4634, 0.6889], ["O", 0.7227, 0.6892, 0.9153], ["Nb", 0.6949, 0.539, 0.9355], ["Nb", 0.6877, 0.8439, 0.7012], ["Nb", 0.6924, 0.1664, 0.636], ["O", 0.6303, 0.7989, 0.6107], ["O", 0.3392, 0.1703, 0.6075], ["O", 0.3655, 0.091, 0.652], ["O", 0.1057, 0.0967, 0.8599], ["N", 0.1748, 0.3127, 0.9616], ["O", 0.8604, 0.1867, 0.963], ["Nb", 0.2011, 0.5054, 0.9369], ["Nb", 0.2815, 0.0857, 0.6872], ["Nb", 0.023, 0.3651, 0.6331], ["N", 0.5314, 0.6192, 0.7901], ["O", 0.0386, 0.0227, 0.6089], ["O", 0.9759, 0.0092, 0.965], ["Nb", 0.7078, 0.8197, 0.8819], ["O", 0.15, 0.3417, 0.765], ["Mg", 0.079, 0.4768, 0.8743], ["N", 0.3865, 0.2819, 0.8594], ["O", 0.9005, 0.9958, 0.9153], ["O", 0.3352, 0.5812, 0.75], ["O", 0.5623, 0.1278, 0.8674], ["O", 0.0302, 0.203, 0.6563], ["N", 0.4799, 0.477, 0.6132], ["O", 0.1811, 0.8628, 0.9624], ["O", 0.6907, 0.4081, 0.866], ["O", 0.3346, 0.8056, 0.6575], ["O", 0.5069, 0.8366, 0.7026], ["O", 0.3663, 0.8711, 0.9168], ["O", 0.307, 0.2757, 0.6515], ["Nb", 0.0186, 0.1704, 0.6925], ["O", 0.4938, 0.4443, 0.7399], ["O", 0.1921, 0.634, 0.7096], ["O", 0.8433, 0.1942, 0.6093], ["O", 0.6123, 0.2474, 0.6583], ["O", 0.8774, 0.3098, 0.8655], ["O", 0.0046, 0.3237, 0.9215], ["O", 0.7362, 0.7784, 0.6653], ["Nb", 0.8467, 0.3462, 0.94], ["O", 0.008, 0.5876, 0.8557], ["Nb", 0.3508, 0.2995, 0.9341], ["Nb", 0.3361, 0.4534, 0.6422], ["O", 0.5208, 0.4671, 0.9604], ["O", 0.3461, 0.7146, 0.6063], ["O", 0.2005, 0.404, 0.8626], ["O", 0.023, 0.4791, 0.7601], ["Nb", 0.0445, 0.9885, 0.8921], ["Nb", 0.6579, 0.6553, 0.6362], ["O", 0.6525, 0.8381, 0.9628], ["O", 0.0164, 0.4798, 0.9615], ["O", 0.7281, 0.1885, 0.9156], ["O", 0.6319, 0.9939, 0.6531], ["Nb", 0.0149, 0.1716, 0.9429], ["O", 0.9958, 0.0175, 0.7518], ["O", 0.4727, 0.6608, 0.6494], ["O", 0.8183, 0.8885, 0.8019], ["O", 0.3158, 0.3423, 0.8089], ["O", 0.4733, 0.993, 0.9615], ["O", 0.5359, 0.0009, 0.6086], ["O", 0.7744, 0.6656, 0.7684], ["O", 0.3276, 0.6566, 0.9607], ["Nb", 0.4813, 0.8259, 0.6308], ["O", 0.5827, 0.8169, 0.9055], ["O", 0.7113, 0.3435, 0.964], ["O", 0.1725, 0.5808, 0.9076], ["O", 0.4424, 0.2539, 0.6979], ["O", 0.144, 0.9241, 0.9098], ["Nb", 0.5127, 0.272, 0.8801], ["O", 0.3285, 0.4567, 0.9217], ["Nb", 0.4963, 0.2973, 0.6379], ["Nb", 0.6198, 0.6384, 0.7533], ["Nb", 0.2166, 0.2774, 0.8433], ["O", 0.6295, 0.2899, 0.6097], ["O", 0.6449, 0.6436, 0.7096], ["Nb", 0.8418, 0.9789, 0.7669], ["O", 0.858, 0.1607, 0.7737], ["O", 0.1832, 0.4893, 0.6524], ["O", 0.8106, 0.6688, 0.9634], ["O", 0.1806, 0.3577, 0.6108], ["O", 0.8946, 0.8337, 0.8763], ["O", 0.2032, 0.521, 0.805], ["O", 0.8602, 0.3007, 0.6548], ["Mg", 0.8128, 0.8459, 0.9454], ["Nb", 0.7003, 0.7008, 0.814], ["N", 0.8369, 0.0212, 0.6994], ["Nb", 0.1793, 0.012, 0.6272], ["Nb", 0.7326, 0.1499, 0.8784], ["O", 0.6289, 0.7167, 0.85], ["O", 0.1724, 0.8625, 0.6097]]}, "definitions": "The barrier for holes is the channel's valence edge less the insulator's, and that for electrons is the insulator's conduction edge less the channel's. By our own rule, the glass's valence edge passes over one filled level for every 20 anions, which in oxides usually puts it 0.2 to 0.7 eV under the highest, and with nitrogen can put it further. Its conduction edge passes over up to as many empty levels that are spread over fewer than ten atoms.", "run_times": ["r²SCAN and HSE06 on the channel's crystal (4 atoms): 11 s on 16 vCPUs (Intel Xeon).", "melt, quench and vibrations of the glass with PET-MAD, 6 runs (97 atoms): 2,249 to 3,621 s each on 4 vCPUs (AMD EPYC).", "r²SCAN relaxation of the glass in the DFT code, 6 runs (97 atoms): 188 to 632 s each on 16 vCPUs (Intel Xeon).", "levels of the glass in the DFT code, once with HSE06 and twice with dielectric-dependent PBE0, 6 runs (97 atoms): 363 to 1,350 s each on 16 vCPUs (Intel Xeon).", "melt and quench of the insulator on the channel with PET-MAD, 10 runs (284 atoms): 697 to 2,693 s each on 16 vCPUs (AMD EPYC, Intel Xeon).", "r²SCAN relaxation of the stack in the DFT code, 10 runs (374 atoms): 374 to 1,761 s each on 16 vCPUs (Intel Xeon)."]}